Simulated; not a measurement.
{"formula": "YbCl2", "space_group": "Pbca", "property": "relaxed structure and ground state", "method": {"name": "rev-vdW-DF2", "program": "VASP 6.6.1", "in_general": "The crystal is relaxed with density functional theory in VASP, a plane-wave PAW code, using rev-vdW-DF2, a nonlocal van der Waals functional, with spin. DFT starts from a learned potential's guess (PET-MAD or PET-OMat) where that lies near the starting structure, and from the starting structure too where the guess goes far. A few collinear magnetic orders are tried wherever a moment survives, and the relaxation keeps the starting symmetry unless such an order lowers it. All this is at 0 K, for perfectly ordered crystals, without zero-point energy, spin–orbit coupling or a Hubbard U. VASP gives the energies, forces and stresses, and our own optimiser moves the atoms and the cell, with the stress corrected for the finite cutoff."}, "caution": "Some of these results are doubtful; see the notes after them.", "values": {"volume_Å3_per_atom": 24.41, "density_g_per_cm3": 5.53, "formation_energy_eV_per_atom": -2.444, "band_gap_eV": 0.94, "least_direct_gap_eV": 0.94, "magnetic_order": "none"}, "structure": {"cell": {"a": 6.611, "b": 12.873, "c": 6.884}, "sites": [["Yb", "8c", 0.2278, 0.1109, 0.0477], ["Cl", "8c", 0.0042, 0.0323, 0.7336], ["Cl", "8c", 0.155, 0.7038, 0.3901]], "relaxed_in": "rev-vdW-DF2", "starting_structure": "a calculated one from the Materials Project", "before_relaxation": {"space_group": "Pbca", "cell": {"a": 6.635, "b": 13.047, "c": 6.851}, "sites": [["Yb", "8c", 0.2323, 0.1123, 0.0446], ["Cl", "8c", 0.0001, 0.0276, 0.7378], ["Cl", "8c", 0.1372, 0.7086, 0.379]]}}, "notes_on_the_results": {"notes": ["Relaxed YbCl₂: space group Pbca, 24 atoms in the primitive cell, 24.41 Å³ per atom, 5.53 g/cm³", "Neighbours: Yb has 7 Cl at 2.73 to 2.86 Å. Cl1 has 4 Yb at 2.81 to 2.86 Å. Cl2 has 3 Yb (1 at 2.73, 1 at 2.75 and 1 at 2.83 Å).", "DFT ends in this structure both from the starting structure and from a learned potential's guess.", "Formation energy: −2.444 eV per atom, from fcc Yb (space group Fm-3m) and Cl₂ molecules.", "Magnetism: no moments survive from a start with parallel spins.", "Band gap (rev-vdW-DF2): 0.94 eV, direct, at Γ. The valence bands are as high at the zone-boundary point k = (0.5, 0, 0), to within 0.01 eV. But rev-vdW-DF2 puts ytterbium's filled 4f states too high, so the real gap may be much wider. Here k is in the reciprocal axes of the conventional cell."], "on_the_method": {"caveats": ["The valence bands are as high at the zone-boundary point k = (0.5, 0, 0), to within 0.01 eV. But rev-vdW-DF2 puts ytterbium's filled 4f states too high, so the real gap may be much wider."]}}, "run_times": {"this_calculation": ["VASP, rev-vdW-DF2 single point, 5 runs (24 atoms): from 3.2 min (8 k-points, spin-polarised, light settings) to 7.3 min (64 k-points) on 32 vCPUs, summing to 27 min.", "The learned potential PET-OMat, finite-difference Hessian to precondition DFT's relaxation, 3 runs (24 atoms): 9 to 12 s each on 4 vCPUs (Intel Xeon), summing to 32 s.", "VASP, rev-vdW-DF2 relaxation, 3 runs (24 atoms): from 16 min (8 k-points, 8 steps) to 41 min (18 k-points, 10 steps) on 32 vCPUs, summing to 93 min.", "VASP, rev-vdW-DF2 single point with band energies (24 atoms, 48 k-points, bands at 86 k-points): 25 min on 32 vCPUs (AMD EPYC).", "Together these used 78 vCPU-hours."]}}